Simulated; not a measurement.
{"formula": "Cu2MnIn", "space_group": "Fm-3m", "property": "relaxed structure and ground state", "method": {"name": "rev-vdW-DF2", "program": "VASP 6.6.1", "in_general": "The crystal is relaxed with density functional theory in VASP, a plane-wave PAW code, using rev-vdW-DF2, a nonlocal van der Waals functional, with spin. DFT starts from a learned potential's guess (PET-MAD or PET-OMat) where that lies near the starting structure, and from the starting structure too where the guess goes far. A few collinear magnetic orders are tried wherever a moment survives, and the relaxation keeps the starting symmetry unless such an order lowers it. All this is at 0 K, for perfectly ordered crystals, without zero-point energy, spin–orbit coupling or a Hubbard U. VASP gives the energies, forces and stresses, and our own optimiser moves the atoms and the cell, with the stress corrected for the finite cutoff.", "caveats": ["This functional's exchange is a GGA's, which makes a magnetic insulator's gap far too narrow, or closes it. In our test rev-vdW-DF2 gave NiCl₂ 1.0 eV, where HSE06 gave 4.2."]}, "notes": ["This functional's exchange is a GGA's, which makes a magnetic insulator's gap far too narrow, or closes it. In our test rev-vdW-DF2 gave NiCl₂ 1.0 eV, where HSE06 gave 4.2."], "values": {"volume_Å3_per_atom": 14.59, "density_g_per_cm3": 8.45, "formation_energy_eV_per_atom": 0.087, "band_gap_eV": 0.0, "magnetic_order": "ferromagnetic", "net_spin_moment_μB_per_formula_unit": 3.67, "largest_atomic_spin_moment_μB": 3.57}, "structure": {"cell": {"a": 6.157}, "sites": [["Cu", "8c", 0.25, 0.25, 0.25], ["Mn", "4a", 0, 0, 0], ["In", "4b", 0.5, 0.5, 0.5]], "relaxed_in": "rev-vdW-DF2", "starting_structure": "a measured one from the Crystallography Open Database", "before_relaxation": {"space_group": "Fm-3m", "cell": {"a": 6.187}, "sites": [["Cu", "8c", 0.25, 0.25, 0.25], ["Mn", "4a", 0, 0, 0], ["In", "4b", 0.5, 0.5, 0.5]]}}, "measured": ["Measured at an unlisted temperature: a = 6.187 Å (Physica Status Solidi, Sectio A: Applied Research 3, 959, 1970; COD 1524976). The relaxed volume is 1.4% smaller."], "notes_on_the_results": {"notes": ["Relaxed Cu₂MnIn: space group Fm-3m, 4 atoms in the primitive cell, 14.59 Å³ per atom, 8.45 g/cm³", "Neighbours: Cu has 4 Mn at 2.67 Å, 4 In at 2.67 Å and 6 Cu at 3.08 Å. Mn has 8 Cu at 2.67 Å and 6 In at 3.08 Å. In has 8 Cu at 2.67 Å and 6 Mn at 3.08 Å.", "Formation energy: 0.087 eV per atom, from fcc Cu (space group Fm-3m), antiferromagnetic γ-Mn (space group I4/mmm, not its usual form) and tetragonal In (space group I4/mmm).", "Magnetism: ferromagnetic, with a net moment of 3.67 μB per formula unit (μ₀M = 0.732 T). The moments within atomic spheres, whose radii are about 0.4 of each atom's shortest bond and so grow with it, are Mn 3.57, In −0.04 μB.", "This is the lowest state found from five collinear starts. On the structure relaxed from parallel spins, rougher runs with fewer k-points give the states these energies in meV per Mn, by the share of Mn–Mn pairs that are opposed: parallel, 0; 1/4 at 4.36 Å and half at 6.16 Å, +28; 2/3 at 4.36 Å and none at 6.16 Å, +92; half at 4.36 Å and all at 6.16 Å, +156. With each relaxed and with the full k-points, the best other state of short period lies 65 meV per Mn higher. An order that turns over less often, as with two layers up and two down, or unevenly, as with one spin in four, lies closer to parallel spins, at +31 meV per Mn with the full k-points, but isn't counted as the best other state. The list leaves out further states, from +160 up.", "Band gap (rev-vdW-DF2): none, so it is a metal. The density of states at the Fermi level, averaged over about 0.1 eV, is 0.35 per eV per atom. Its spin polarisation is 10%, in favour of the minority spin."]}, "run_times": {"this_calculation": ["VASP, rev-vdW-DF2 single point, 6 runs (spin-polarised): from 17 s (4 atoms, 5×5×5 k-mesh, light settings) to 2.2 min (8 atoms, 392 k-points) on 16 vCPUs, summing to 6.6 min.", "VASP, rev-vdW-DF2 single point, 3 runs (16 atoms, spin-polarised): from 2.1 min (128 k-points, light settings) to 4.2 min (256 k-points) on 32 vCPUs, summing to 9.8 min.", "The learned potential PET-OMat, finite-difference Hessian to precondition DFT's relaxation, 4 runs: from 6 s (4 atoms) to 9 s (8 atoms) on 4 vCPUs (AMD EPYC), summing to 27 s.", "VASP, rev-vdW-DF2 relaxation, 4 runs (spin-polarised): from 1.9 min (4 atoms, 7×7×7 k-mesh, 3 steps) to 13 min (8 atoms, 245 k-points, 8 steps) on 16 vCPUs, summing to 23 min.", "VASP, rev-vdW-DF2 single point with band energies (4 atoms, 12×12×12 k-mesh, bands at 72 k-points, spin-polarised): 83 s on 16 vCPUs (Intel Xeon).", "Together these used 14 vCPU-hours."]}}